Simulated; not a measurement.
{"formula": "Li2SnSe3", "space_group": "Cc", "property": "spontaneous polarisation and its reversal", "method": {"name": "r²SCAN+rVV10, by the Berry phase along a path from a relaxed non-polar structure, at 0 K", "program": "The DFT code, with our own scripts for that structure, the path, the branch and the barrier", "known_error": "In our tests on 22 ferroelectric phases, the polarisation at 0 K was typically 28% from the one measured at finite temperature and usually too high, by half or more in all five with barriers under 5 meV per atom. At worst it was 6.6 times the measured one in SrBi₂Ta₂O₉ and 3.5 times in Sn₂P₂S₆, or 1.9 and 2.3 times other published values, which we took up only after seeing those misses. No measurement tests the barrier or the field."}, "notes": ["The polarisation is the change from the reference, a non-polar structure halfway to the reversed crystal, on the one branch that the Berry phase follows over 7 points of a path from there to the crystal, which are interpolated and not relaxed. It is the charge that this route carries, and one that moves other atoms, or turns whole molecules, can give another size or the opposite sign.", "The components add as vectors along the cell's oblique axes, and so aren't projections.", "The reference was relaxed with its symmetry held, and is given with its own axes, origin and order of sites.", "The shifts of the crystal's sites run from the reference to the crystal, and are measured from the mean of the Se atoms.", "The ideal field comes from the path's steepest slope of the energy against the polarisation, with the whole crystal turning over at once. Real crystals switch at far lower fields, by moving the walls between domains, if they don't break down first.", "The search went on to far references, which take a large shear, or a shift of over 1.2 Å for some atom or 0.56 Å as a root mean square.", "Of six far references that were found, DFT was given only the one that a learned potential, PET-OMat, chose after relaxing each itself. No value here is the potential's.", "References were sought only in the crystal's primitive cell. An antipolar order that needs a larger cell wasn't tried, and could lie far lower, even below the crystal.", "Where a cation has a lone pair, as Pb, Bi and Sn can, r²SCAN can greatly overstate the polar distortion, as it did in PbTiO₃ and Sn₂P₂S₆.", "The values leave out spin–orbit coupling.", "The remaining notes are on the crystal's structure and ground state.", "The gap in r²SCAN+rVV10 is typically 20 to 30% too narrow, by our tests."], "caution": "Some of these results are doubtful; see the notes after them.", "structure": {"cell": {"a": 12.522, "b": 7.21, "c": 7.826, "beta": 120.98}, "sites": [["Li", "4a", 0, 0.0658, 0], ["Li", "4a", 0.1739, 0.4123, 0.5264], ["Sn", "4a", 0.3172, 0.0852, -0.0068], ["Se", "4a", 0.1235, 0.0972, 0.3746], ["Se", "4a", 0.2921, 0.4174, 0.897], ["Se", "4a", 0.4575, 0.0797, 0.3828]], "relaxed_in": "r²SCAN+rVV10", "starting_structure": "a measured one from the Crystallography Open Database"}, "values": {"spontaneous_polarisation_μC_per_cm2": 48.0, "switching_barrier_upper_bound_meV_per_atom": 65.9, "polar_well_depth_upper_bound_meV_per_atom": 24.2, "ideal_switching_field_upper_bound_MV_per_cm": 42.0, "its_components_along_the_axes_μC_per_cm2": {"a": 24.0, "c": 55.7}, "quanta_between_branches_μC_per_cm2": {"a": 66.2, "c": 41.4}, "shifts_along_the_polarisation_Å": {"Li1": 1.4, "Li2": 0.31, "Sn": 0.73, "Se1": -0.46, "Se2": 0.08, "Se3": 0.37}, "reference_band_gap_eV": 1.54, "reference_energy_above_the_crystal_meV_per_atom": 24.2, "reference_structure": {"space_group": "C2/c", "cell": {"a": 12.875, "b": 7.455, "c": 7.43, "beta": 122.19}, "sites": [["Li", "8f", 0.1386, 0.0755, 0.1554], ["Sn", "4e", 0, 0.5801, 0.25], ["Se", "4e", 0, 0.9202, 0.25], ["Se", "8f", 0.156, 0.4196, 0.1935]]}}, "ground_state": {"method": "r²SCAN+rVV10", "program": "dft", "energy_above_hull_meV_per_atom": 0, "magnetic_order": "none"}, "notes_on_the_results": {"notes": ["The path has a hump, 46% of the way from the crystal to the reference. It may be far smaller or absent on a better path, and another route could be easier. Without the hump, the barrier would be the reference's own height.", "The path has a gap at every point that was calculated.", "A far one, in space group Imma, lies 267 meV per atom above the crystal. It gives no polarisation, since it has no gap, or one under 0.15 eV, in r²SCAN+rVV10 (whose gaps are usually too narrow)."]}, "run_times": {"this_property": ["r²SCAN+rVV10 relaxation, 4 runs (12 atoms): from 5 s (3×3×3 k-mesh, 2 steps) to 45 s (36 k-points, 11 steps) on 4 vCPUs, summing to 1.8 min.", "r²SCAN+rVV10 relaxation (12 atoms, 144 k-points, 6 steps): 24 s on 16 vCPUs (Intel Xeon).", "r²SCAN+rVV10 single point (12 atoms, 5×5×5 k-mesh): 18 s on 4 vCPUs (Intel Xeon 6975P-C).", "r²SCAN+rVV10 single point with band energies, 5 runs (12 atoms): from 9 s (75 k-points, bands at 15 k-points) to 45 s (3×3×3 k-mesh, bands at 26 k-points) on 4 vCPUs, summing to 97 s.", "r²SCAN+rVV10 single point with Berry-phase polarisation, 3 runs (12 atoms, 5×5×5 k-mesh): 47 s to 1.9 min each on 4 vCPUs, summing to 3.7 min.", "r²SCAN+rVV10 single point with Berry-phase polarisation, 4 runs (12 atoms, 5×5×5 k-mesh): 28 to 31 s each on 16 vCPUs (AMD EPYC), summing to 2.0 min.", "The learned potential PET-OMat, screening of polarisation-switching paths (12 atoms, 6 paths): 27 s on 4 vCPUs (Intel Xeon).", "Together these used 69 vCPU-minutes."]}}